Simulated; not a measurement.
{"formula": "NbN", "space_group": "Fm-3m", "property": "dilute substitutional solute", "of": {"solute": "Sn"}, "method": {"name": "r²SCAN supercell, relaxed in a fixed cell and corrected for its strain", "program": "dft", "known_error": "In pure non-magnetic metals, plain r²SCAN missed 22 measured heats of solution by 0.13 eV on average and up to 0.5, 32 changes of volume by 0.6 Å³ and up to 3.8, with transition metals' the worst, and 18 bindings with a vacancy by 0.07 eV and up to 0.2, and all three heats at saturation were 0.3 to 0.7 eV too high; no compound was checked."}, "notes": ["One atom of Sn took the place of one of Nb or N in a supercell of 54 atoms that repeats every 9.4 Å, and the atoms were relaxed in the fixed cell. Each of two unlike sites was calculated.", "No site between the atoms was calculated. Each relaxation kept its starting symmetry, so a lower form with less would have been missed. Zero-point motion and the entropy of vibrations are left out.", "The remaining notes are on the crystal's structure and ground state.", "A real form can lie above another if it is made at high pressure or temperature. DFT can also misrank two forms, as r²SCAN puts rutile above anatase, and hcp Co above bcc."], "caution": "Some of these results are doubtful; see the notes after them.", "structure": {"cell": {"a": 4.411}, "sites": [["Nb", "4a", 0, 0, 0], ["N", "4b", 0.5, 0.5, 0.5]], "relaxed_in": "r²SCAN", "starting_structure": "a measured one from the Crystallography Open Database"}, "values": {"replaces": "Nb", "heat_of_solution_from_its_element_eV": 3.3, "chemical_potential_of_the_replaced_atom_for_that_heat_from_its_element_eV": -0.69, "heat_of_solution_at_saturation_eV": 3.3, "change_of_volume_Å3_per_solute_atom": 8.4, "strongest_binding_with_a_neighbouring_vacancy_that_is_not_rare_at_that_chemical_potential_eV": null}, "ground_state": {"method": "r²SCAN", "program": "dft", "energy_above_hull_meV_per_atom": 231, "magnetic_order": "none"}, "notes_on_the_results": {"notes": ["With a vacancy of N at 2.21 Å, a check fails. The crystal itself has a lower form, into which the defect lets it relax. With the atom put back, the supercell of 54 atoms relaxes to 21 meV per atom under the crystal, or 1.16 eV in all. There N has moved furthest, by 0.24 Å, and to within 0.1 Å the space group is I4mm. So any figure below for the binding energy is only as calculated, and doesn't count as a value.", "Its heat of solution on Nb is 3.30 eV, counted from grey Sn (space group Fd-3m). That is for the growth of the host that favours the solute most, with a chemical potential, counted from the element at 0 K, of −0.69 eV for Nb, in equilibrium with solid Nb₅N₆ from the Materials Project. It would be 7.31 eV on N, in the growth that favours each. None of the compounds of Sn that were calculated would form first in that growth, so the heat at saturation is the same. The higher that is, the less dissolves. The host lies 128 meV per atom above its competing phases, which set the chemical potentials. Its own atoms' are on average that much higher, and one element's may be several times that, which would shift the heats. r²SCAN puts grey tin about 0.1 eV too low beside the metal, which raises a heat that is counted from it.", "Relaxing moves the nearest atoms: 6 N by 0.02 Å outwards on average. By the cell's stress and the host's bulk modulus, each atom of Sn would swell the crystal by 8.4 Å³, or 78% of a mean atom's volume. For the fixed cell's strain, 0.08 eV has been taken off its energy there. For so large a misfit, larger cells changed the heats by up to 0.2 eV in our tests. No moment was put on the solute.", "Its binding energy with a vacancy of N at 2.21 Å is −0.68 eV, so they repel. There the Sn, which is on Nb, moves 0.50 Å towards the empty site, which is 23% of the way. With other neighbours it is −0.87 eV for Nb at 3.12 Å. Each is counted from the solute and the vacancy in cells of their own, with every cell corrected for its strain. A lone vacancy takes −1.14 eV on N and −0.74 eV on Nb, in the growth for which the heat of solution is given. A kind that takes over 0.3 eV more than the cheapest is rare, and its binding doesn't count.", "With a vacancy of Nb at 3.12 Å, a check fails. The crystal itself has a lower form, into which the defect lets it relax. With the atom put back, the supercell of 54 atoms relaxes to 26 meV per atom under the crystal, or 1.38 eV in all. There Nb has moved furthest, by 0.24 Å, and to within 0.1 Å the space group is Imm2. That bears on no value, but does on any figure above for that site or pair.", "The remaining notes are on the crystal's structure and ground state.", "The crystal lies 231 meV per atom above another structure of this formula, one built by analogy with a form of TaN, in space group P-62m.", "Another structure of this formula, one from the Materials Project in space group P-6m2, lies 225 meV per atom below the crystal."]}, "run_times": {"this_property": ["Choice of a supercell: 3 s on 16 vCPUs (AMD EPYC).", "r²SCAN single point, 5 runs: from 5 s (2 atoms, 18×18×18 k-mesh) to 57 s (53 atoms, 6×6×6 k-mesh) on 4 vCPUs, summing to 1.8 min.", "r²SCAN single point, 12 runs: from 15 s (54 atoms, 3×3×3 k-mesh, spin-polarised) to 99 s (54 atoms, 6×6×6 k-mesh) on 16 vCPUs (AMD EPYC), summing to 8.0 min.", "r²SCAN relaxation in a fixed cell, 10 runs (3×3×3 k-mesh): from 10 s (54 atoms, 4 steps) to 84 s (53 atoms, 15 steps) on 16 vCPUs, summing to 5.1 min.", "r²SCAN relaxation in a fixed cell (53 atoms, 3×3×3 k-mesh, 8 steps): 3 s on one H100 GPU.", "r²SCAN relaxation in a fixed cell (54 atoms, 3×3×3 k-mesh, 4 steps): 23 s on 4 vCPUs (AMD EPYC 9R45).", "Together these used 3.6 vCPU-hours and 3 s of an H100.", "Its runs, timed or not, include those on the perfect crystal, but not any shared ones behind its elements' energies and its competing phases."]}}